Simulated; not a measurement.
{"formula": "La6CoZnIn2", "space_group": "R-3", "property": "orbital make-up of the electronic states", "method": {"name": "r²SCAN, with Löwdin's projections of the states", "program": "our DFT code", "known_error": "In our tests on 61 crystals, our DFT code and VASP agreed within 0.05 eV on a centre and 1 point on a share nine times in ten, but another choice of orbitals often changes a share by 10 to 60% of itself, and typically moves a centre by 0.1 eV, or by 0.3 for an early metal's d and 0.7 for a metal's p."}, "notes": ["Our DFT code projects the states on free atoms' orbitals, made orthogonal by Löwdin's method, and our own script averages over energy, so counts and shares are approximate.", "A shell's centre is the mean energy of the middle 80% of its filled states, over all its element's atoms, and its marks are the means around their 10% and 90% points. Its count includes its share of the bonds, so a formally empty shell has one too.", "In our tests against measurement (in arXiv:1505.05245 and arXiv:2007.11150), r²SCAN put the d states of Zn and Cd 1.6 to 3.2 eV too high.", "Energies are from the Fermi level, and states are counted down to −12 eV, or −17 for La 5d, Zn 3d, In 5s and In 5p. A shell may have gaps between its marks, so its centre is a mean and needn't be a level. Weight in a distant band can pull a mark far out, and the centre too.", "Densities of states are of both spins, and are converged to about 5%, except beside narrow peaks and in dips. Those at the Fermi level are averaged over about 0.1 eV, so beside a steep edge they take in its tail.", "The rest of the states lies in shells that aren't named, such as most elements' outer s, or in no orbital, as between the atoms. Most metals' empty p shells aren't projected on, so their neighbours' counts and shares take in part of that weight.", "The d shell of La is wide enough to take in part of the neighbours' states, so its weight in the filled states and at the Fermi level can be too high.", "The f shell of La is empty in the free atom, so its count is mixed in from other states, and its weight in the filled states and at the Fermi level depends much on the projection.", "These states are calculated without spin–orbit coupling, which would split In 5p.", "The remaining notes are on the crystal's structure and ground state.", "r²SCAN puts the magnetic metals Cr, Fe and Co too low in energy beside many of their compounds, so one that has been made can seem unstable, most of all where that element is among its competing phases.", "r²SCAN can give a metal moments that are too large, or that the real one lacks, and can choose the wrong order."], "structure": {"cell": {"a": 9.119, "c": 12.135}, "sites": [["La", "18f", 0.0015, 0.3638, 0.7367], ["Co", "3a", 0, 0, 0], ["Zn", "3b", 0, 0, 0.5], ["In", "6c", 0, 0, 0.2244]], "relaxed_in": "r²SCAN", "starting_structure": "a calculated one from the Alexandria database"}, "values": {"filled_shells": {"La 5d": {"electrons_per_atom": 2.4, "centre_eV": -1.36, "lower_mark_eV": -4.1, "upper_mark_eV": -0.3}, "La 4f": {"electrons_per_atom": 0.1, "centre_eV": -0.95, "lower_mark_eV": -2.9, "upper_mark_eV": -0.2}, "Co 3d": {"electrons_per_atom": 7.7, "centre_eV": -2.24, "lower_mark_eV": -3.3, "upper_mark_eV": -1.1}, "Zn 3d": {"electrons_per_atom": 9.9, "centre_eV": -7.01, "lower_mark_eV": -7.0, "upper_mark_eV": -7.0}, "In 5s": {"electrons_per_atom": 1.2, "centre_eV": -5.55, "lower_mark_eV": -6.0, "upper_mark_eV": -3.6}, "In 5p": {"electrons_per_atom": 2.2, "centre_eV": -1.51, "lower_mark_eV": -3.2, "upper_mark_eV": -0.4}}, "states_at_the_fermi_level_per_eV_per_atom": 0.6, "mean_states_per_eV_per_atom_in_ranges_from_the_fermi_level": {"−1.5 to 0 eV": 1.02, "−0.3 to 0 eV": 0.72, "0 to 0.3 eV": 0.77, "0 to 1.5 eV": 1.25}, "shares_at_the_fermi_level_percent": {"La 5d": 66, "La 4f": 7, "In 5p": 7, "Co 3d": 7, "In 5s": 1, "the rest": 11}, "states_at_the_fermi_level_per_eV_per_atom_of_its_element": {"La 5d": 0.66, "La 4f": 0.075, "Co 3d": 0.43, "Zn 3d": 0.011, "In 5s": 0.022, "In 5p": 0.22}}, "ground_state": {"method": "r²SCAN", "program": "our DFT code", "energy_above_hull_meV_per_atom": 88, "magnetic_order": "antiferromagnetic"}, "notes_on_the_results": {"notes": ["Within 1.5 eV of the Fermi level the density of states, per eV and atom and averaged over about 0.1 eV, is highest (2.09) at the upper end of that range. Within 1.5 eV of the Fermi level it is lowest (0.56) at −0.05 eV."]}, "run_times": {"this_property": ["Our DFT code, r²SCAN single point with density of states (20 atoms, 5×5×5 k-mesh, 9×9×9 k-mesh for the density of states, spin-polarised): 4.2 min on 16 vCPUs (Intel Xeon)."]}}